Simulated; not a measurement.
{"formula": "Ba4AsSe2I", "space_group": "P2/m", "property": "effective masses", "method": {"name": "r²SCAN+rVV10 without spin–orbit coupling or phonons, as the bare bands' conductivity masses, averaged over each edge's carriers at 300 K", "program": "The DFT code and BoltzTraP2 26.3.1", "known_error": "In our tests against HSE06 with spin–orbit coupling, r²SCAN's mean masses were 8% off for the electrons of 12 semiconductors and 13% off for the holes of nine, which were mostly too light."}, "notes": ["A carrier's mass is the harmonic mean over directions.", "The distance to the next band is the least at one k-point, among the states within 0.1 eV of the edge.", "Spin–orbit coupling on its heavy atoms can change the masses markedly."], "caution": "The crystal's structure or ground state is in some doubt; see the notes after the results.", "values": {"electron_mass_mₑ": 0.42, "electron_masses_by_direction_mₑ": {"along b": 0.3, "along [101]": 0.31, "along [10−1]": 1.8}, "electron_density_of_states_mass_mₑ": 0.53, "effective_density_of_conduction_states_at_300_K_per_cm3": 9.7e+18, "conduction_bottom_at": "Γ", "distance_to_the_next_conduction_band_eV": 1.39, "hole_mass_mₑ": 0.73, "hole_masses_by_direction_mₑ": {"along b": 0.33, "at 2° from [101]": 1.1, "at 3° from [10−1]": 5.9}, "hole_density_of_states_mass_mₑ": 1.0, "effective_density_of_valence_states_at_300_K_per_cm3": 2.7e+19, "valence_top_at": "Γ", "distance_to_the_next_valence_band_eV": 0.18}, "structure": {"cell": {"a": 8.203, "b": 4.76, "c": 8.281, "beta": 108.81}, "sites": [["Ba", "2m", 0.266, 0, 0.7765], ["Ba", "2n", 0.2519, 0.5, 0.2349], ["As", "1a", 0, 0, 0], ["Se", "1e", 0.5, 0.5, 0], ["Se", "1g", 0.5, 0, 0.5], ["I", "1f", 0, 0.5, 0.5]], "relaxed_in": "r²SCAN+rVV10", "starting_structure": "a calculated one from the Alexandria database"}, "ground_state": {"method": "r²SCAN+rVV10", "program": "dft", "energy_above_hull_meV_per_atom": 55, "magnetic_order": "none"}, "notes_on_the_results": {"notes": ["The remaining notes are on the crystal's structure and ground state.", "At its size, the gap in r²SCAN+rVV10 is typically 20 to 40% too narrow, by our tests, and can be under half the real one."]}, "run_times": {"this_property": ["r²SCAN+rVV10 single point with band energies, 6 runs (8 atoms, 80 k-points): from 10 s (bands at 52 k-points) to 20 s (bands at 320 k-points) on 16 vCPUs (Intel Xeon), summing to 90 s.", "BoltzTraP2, band interpolation and Boltzmann transport (8 atoms, 5 bands, 778 irreducible k-points): 20 s on 4 vCPUs (Intel Xeon).", "Together these used 25 vCPU-minutes."]}}